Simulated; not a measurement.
{"formula": "CaAg2CuF6", "space_group": "P2_1/c", "property": "refractive index and optical absorption", "method": {"name": "r²SCAN by independent particles, moved to HSE06's gap, without excitons, local fields, phonons or spin–orbit coupling", "program": "dft", "known_error": "We have no test on magnets, and in our tests on 54 other crystals with direct gaps over 1.2 eV, it missed the refractive index measured below the gap by 3% on average."}, "notes": ["The onsets share the error of HSE06's gap. In our tests on 44 magnetic insulators of 3d metals, HSE06 missed the measured gap, mostly an edge of absorption, by 0.7 eV on average, and was usually too wide.", "Coordinates of k are in the reciprocal axes of the conventional cell.", "The remaining notes are on the crystal's structure and ground state.", "r²SCAN can choose the wrong magnetic order, or give one to a crystal that really has none."], "caution": "Some of these results are doubtful; see the notes after them.", "values": {"refractive_index_at_long_wavelengths": 1.58, "electronic_permittivity": 2.49, "refractive_index_at_589_nm": 1.59, "refractive_index_at_589_nm_by_polarisation": {"at 60° from c": 1.57, "along b": 1.6, "at 29° from a": 1.61}, "birefringence_at_long_wavelengths": 0.028, "birefringence_at_589_nm": 0.031, "abbe_number": 59, "onset_of_direct_absorption_at_1_per_μm_eV": 4.13, "onset_above_band_gap_eV": 0.16, "onset_of_direct_absorption_at_10_per_μm_eV": 7.37, "direct_absorption_at_589_nm_per_μm": 0, "efficiency_of_an_ideal_solar_cell_0.5_μm_thick_by_direct_absorption_percent": 0.0}, "structure": {"cell": {"a": 5.627, "b": 5.683, "c": 10.105, "beta": 121.38}, "sites": [["Ag", "4e", 0.2716, 0.0459, 0.7544], ["Ca", "2a", 0, 0, 0], ["Cu", "2d", 0.5, 0, 0.5], ["F", "4e", 0.1392, 0.0439, 0.2486], ["F", "4e", 0.2873, 0.6904, 0.0589], ["F", "4e", 0.3736, 0.2243, 0.056]], "relaxed_in": "r²SCAN", "starting_structure": "a calculated one from the Alexandria database"}, "ground_state": {"method": "r²SCAN", "program": "dft", "energy_above_hull_meV_per_atom": 52, "magnetic_order": "ferromagnetic", "kind_of_order_is_decided_in_this_method": false}, "notes_on_the_results": {"notes": ["Every transition is moved up by 2.65 eV, which makes the least direct gap 4.09 eV, as in HSE06. The band gap in HSE06 is 3.97 eV, and without phonons nothing is absorbed between the two.", "The transition across r²SCAN's least direct gap, at the zone-boundary point k = (0.5, 0.5, 0), is forbidden or nearly so: its Kane energy 2|p|²/m is under 0.01 eV. No transition at that point up to 3.0 eV higher has a mean Kane energy of 1 eV.", "Some polarisation reaches 1 per μm at 4.11 eV, but from 4.21 to 4.45 eV none does, and only at 4.81 eV do they all. The first polarisation lies along a and the last nearly perpendicular to the bc plane, 30° apart. In between, the strongest absorption falls back to 0.00 per μm, at 4.37 eV.", "Up to 11 eV, the mean ε₂, smoothed by 0.1 eV, has peaks of 0.30 at 4.9 eV, 0.93 at 8.2 eV and 1.8 at 9.0 eV.", "The shift exceeds the gap that it corrects, so the strength of the absorption near the edge is uncertain. Where that absorption is strong, the index is uncertain too, even at long wavelengths. In a magnet one shift for all transitions is crude, and those within an ion's own shell, which colour many such crystals, are missing.", "A weaker band lies below the main absorption, and the onset at 1 per μm may be either's.", "The remaining notes are on the crystal's structure and ground state.", "The magnetic order is undecided, since the lowest states are too close to rank with confidence.", "The gap depends on the order: in r²SCAN and on the same k-points, another state, with opposed spins and no net moment, has a gap that is 0.09 eV wider.", "Without a U, the gap in r²SCAN of a compound with moments on an open d shell can be several times too narrow."]}, "run_times": {"this_property": ["HSE06 single point with band energies (20 atoms, 24 k-points, bands at 5 k-points, spin-polarised): 68 s on 16 vCPUs (AMD EPYC).", "r²SCAN single point with independent-particle optics (20 atoms, 160 k-points, 180 bands, k·p interpolation between the k-points, spin-polarised): 1.7 min on 16 vCPUs (AMD EPYC).", "r²SCAN single point with independent-particle optics (20 atoms, 160 k-points, 1 k-point for the optics, 36 empty bands, spin-polarised): 66 s on 16 vCPUs (AMD EPYC).", "Together these used 63 vCPU-minutes."]}}